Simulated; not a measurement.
{"formula": "Na3Ag2Br5", "space_group": "I4/mmm", "property": "orbital make-up of the electronic states", "method": {"name": "r²SCAN+rVV10, with Löwdin's projections of the states", "program": "our DFT code", "known_error": "In our tests on 61 crystals, our DFT code and VASP agreed within 0.05 eV on a centre and 1 point on a share nine times in ten, but another choice of orbitals often changes a share by 10 to 60% of itself, and typically moves a centre by 0.1 eV, or by 0.3 for an early metal's d and 0.7 for a metal's p."}, "notes": ["Our DFT code projects the states on free atoms' orbitals, made orthogonal by Löwdin's method, and our own script averages over energy, so counts and shares are approximate.", "A shell's centre is the mean energy of the middle 80% of its filled states, over all its element's atoms, and its marks are the means around their 10% and 90% points. Its count includes its share of the bonds, so a formally empty shell has one too.", "Energies are from the valence-band top, and states are counted down to −12 eV, or −17 for Br 4p. A shell may have gaps between its marks, so its centre is a mean and needn't be a level. Weight in a distant band can pull a mark far out, and the centre too.", "The shares of the highest filled and the lowest empty state are means over any states that are degenerate with them. Those within 0.3 eV can differ, since a flatter band nearby can outweigh that state.", "These states are calculated without spin–orbit coupling, which would split Br 4p.", "The remaining notes are on the crystal's structure and ground state.", "r²SCAN+rVV10 puts Cu's and Ag's filled d levels too high, so such a compound's gap is typically 1 to 2 eV too narrow, and can close."], "caution": "Some of these results are doubtful; see the notes after them.", "structure": {"cell": {"a": 4.114, "c": 29.094}, "sites": [["Na", "2a", 0, 0, 0], ["Na", "4e", 0, 0, 0.1992], ["Ag", "4e", 0, 0, 0.4009], ["Br", "2b", 0, 0, 0.5], ["Br", "4e", 0, 0, 0.0995], ["Br", "4e", 0, 0, 0.3013]], "relaxed_in": "r²SCAN+rVV10", "starting_structure": "a calculated one, made by putting other elements into a structure from the Materials Project or the Crystallography Open Database and relaxing it with the learned potential PET-OMat"}, "values": {"filled_shells": {"Ag 4d": {"electrons_per_atom": 9.9, "centre_eV": -2.43, "lower_mark_eV": -3.7, "upper_mark_eV": -1.1}, "Br 4p": {"electrons_per_atom": 5.7, "centre_eV": -2.65, "lower_mark_eV": -3.9, "upper_mark_eV": -1.2}}, "shares_within_0.3_eV_of_the_valence_band_top_percent": {"Br 4p": 57, "Ag 4d": 41, "the rest": 1}, "shares_within_0.3_eV_of_the_conduction_band_bottom_percent": {"Br 4p": 7, "the rest": 93}, "shares_of_the_highest_filled_state_percent": {"Br 4p": 58, "Ag 4d": 41}, "shares_of_the_lowest_empty_state_percent": {"Br 4p": 3, "the rest": 97}}, "ground_state": {"method": "r²SCAN+rVV10", "program": "our DFT code", "energy_above_hull_meV_per_atom": 8, "magnetic_order": "none"}, "notes_on_the_results": {"notes": ["The rest of the states lies in shells that aren't named, such as most elements' outer s, or in no orbital, as between the atoms. At the conduction-band bottom it is so large that the named shells are a poor description. Most metals' empty p shells aren't projected on, so their neighbours' counts and shares take in part of that weight."]}, "run_times": {"this_property": ["Our DFT code, r²SCAN+rVV10 single point with density of states (10 atoms, 6×6×6 k-mesh, 14×14×14 k-mesh for the density of states): 29 s on 16 vCPUs (Intel Xeon)."]}}